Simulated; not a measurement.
{"formula": "Cr2NiPt5", "space_group": "Pbam", "property": "orbital make-up of the electronic states", "method": {"name": "r²SCAN, with Löwdin's projections of the states", "program": "our DFT code", "known_error": "In our tests on 61 crystals, our DFT code and VASP agreed within 0.05 eV on a centre and 1 point on a share nine times in ten, but another choice of orbitals often changes a share by 10 to 60% of itself, and typically moves a centre by 0.1 eV, or by 0.3 for an early metal's d and 0.7 for a metal's p."}, "notes": ["Our DFT code projects the states on free atoms' orbitals, made orthogonal by Löwdin's method, and our own script averages over energy, so counts and shares are approximate.", "A shell's centre is the mean energy of the middle 80% of its filled states, over all its element's atoms, and its marks are the means around their 10% and 90% points. Its count includes its share of the bonds, so a formally empty shell has one too.", "Energies are from the Fermi level, and states are counted down to −12 eV, or −17 for Cr 3d. A shell may have gaps between its marks, so its centre is a mean and needn't be a level. Weight in a distant band can pull a mark far out, and the centre too.", "Densities of states are of both spins, and are converged to about 5%, except beside narrow peaks and in dips. Those at the Fermi level are averaged over about 0.1 eV, so beside a steep edge they take in its tail.", "The rest of the states lies in shells that aren't named, such as most elements' outer s, or in no orbital, as between the atoms. Most metals' empty p shells aren't projected on, so their neighbours' counts and shares take in part of that weight.", "These states are calculated without spin–orbit coupling, which would split Pt 5d.", "The remaining notes are on the crystal's structure and ground state.", "r²SCAN puts the magnetic metals Cr, Fe and Co too low in energy beside many of their compounds, so one that has been made can seem unstable, most of all where that element is among its competing phases.", "r²SCAN can give a metal moments that are too large, or that the real one lacks, and can choose the wrong order."], "structure": {"cell": {"a": 5.443, "b": 10.837, "c": 3.884}, "sites": [["Cr", "4g", 0.2369, 0.3724, 0], ["Ni", "2b", 0, 0, 0.5], ["Pt", "2d", 0, 0.5, 0.5], ["Pt", "4g", 0.2325, 0.1174, 0], ["Pt", "4h", 0.0204, 0.7572, 0.5]], "relaxed_in": "r²SCAN", "starting_structure": "a guess, made by putting other elements into another crystal's structure, and relaxing or resizing it with learned potentials"}, "values": {"filled_shells": {"Cr 3d": {"electrons_per_atom": 4.9, "centre_eV": -2.22, "lower_mark_eV": -5.3, "upper_mark_eV": -0.4}, "Ni 3d": {"electrons_per_atom": 8.7, "centre_eV": -2.29, "lower_mark_eV": -4.4, "upper_mark_eV": -0.7}, "Pt 5d": {"electrons_per_atom": 9.0, "centre_eV": -3.72, "lower_mark_eV": -6.0, "upper_mark_eV": -1.1}}, "states_at_the_fermi_level_per_eV_per_atom": 0.78, "mean_states_per_eV_per_atom_in_ranges_from_the_fermi_level": {"−1.5 to 0 eV": 1.1, "−0.3 to 0 eV": 0.9, "0 to 0.3 eV": 0.84, "0 to 1.5 eV": 0.53}, "shares_at_the_fermi_level_percent": {"Pt 5d": 47, "Cr 3d": 32, "Ni 3d": 14, "the rest": 7}, "states_at_the_fermi_level_per_eV_per_atom_of_its_element": {"Cr 3d": 1.01, "Ni 3d": 0.87, "Pt 5d": 0.58}}, "ground_state": {"method": "r²SCAN", "program": "our DFT code", "energy_above_hull_meV_per_atom": 28, "magnetic_order": "ferrimagnetic"}, "notes_on_the_results": {"notes": ["Within 1.5 eV of the Fermi level the density of states, per eV and atom and averaged over about 0.1 eV, is highest (1.22) at the lower end of that range. Within 1.5 eV of the Fermi level it is lowest (0.20) at +0.95 eV."]}, "run_times": {"this_property": ["Our DFT code, r²SCAN single point with density of states (16 atoms, 252 k-points, 1,224-point k-mesh for the density of states, spin-polarised): 2.5 min on 16 vCPUs (AMD EPYC)."]}}